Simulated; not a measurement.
{"formula": "CeThPu2P4", "space_group": "P2/m", "property": "relaxed structure and formation energy", "method": {"name": "r²SCAN", "program": "dft", "known_error": "On compounds of Pa to Cm in our tests, with or without rVV10, it missed over 50 measured formation enthalpies by 0.07 to 0.08 eV per atom and 147 volumes by 2.2% on average."}, "notes": ["A learned potential took the relaxation's first steps, and DFT finished it. No distortion of lower symmetry was looked for, except any that an order of spins or orbitals brings, so the crystal may be unstable against one.", "The values with spin–orbit coupling rest on a further run, with no atom moved and the spins started along c. All the others leave it out. With Pa to Cm we haven't tested the coupling's effect on the formation energy against measurement, and it can differ much between functionals and between programs.", "The hull is built from a list of measured and predicted phases of these elements, in the same method. Most of those were relaxed by a learned potential and then loosely by DFT, which in a few left the potential's cell as it was.", "In our tests the cohesive energies of Th to Cm missed by up to 1 eV per atom.", "The density takes Pu's mass number as 244.", "A label such as Pu1 counts that element's sites, in the structure's order.", "Our list of phases has no other structure of this formula, so none was compared.", "r²SCAN leaves the 4f electron of trivalent Ce at the Fermi level, which can make an insulator a metal. A partly filled 4f shell has several states in r²SCAN, and a calculation can end in one that is up to 0.1 eV per atom above the lowest.", "A partly filled 5f shell has several states in r²SCAN, and a calculation can end in one that is up to 0.1 eV per atom above the lowest, with another gap and another ranking of the magnetic orders. In our tests, r²SCAN's volumes for metals with moments on plutonium ran from 6% too small to 10% too large.", "The moments on plutonium are the spins alone, without the orbital moment, which opposes the spin and is usually as large or larger. The real moments on plutonium, and their order, may be quite different, and in many such metals they vanish. With five 5f electrons plutonium's real moment is about 1 μB at most, and with six it is zero, so a larger spin here doesn't mean a larger real moment.", "Thorium and plutonium have no stable isotopes, so this crystal is radioactive.", "Its gap is called direct or indirect in the zone of the magnetic cell, which is twice as large as the crystal's primitive cell and folds its bands.", "In our tests on intermetallic compounds and pnictides of trivalent Ce, HSE06 closed so narrow a gap in about half, and widened it in most others. So the gap in r²SCAN can be too wide as well as too narrow, and the crystal may be a metal.", "r²SCAN can choose the wrong magnetic order, or give one to a crystal that really has none.", "The moment on Ce is the spin alone, without the orbital moment, which opposes the spin and is usually larger."], "structure": {"cell": {"a": 7.128, "b": 4.105, "c": 7.114, "beta": 109.38}, "sites": [["Ce", "1a", 0, 0, 0], ["Th", "1f", 0, 0.5, 0.5], ["Pu", "1e", 0.5, 0.5, 0], ["Pu", "1g", 0.5, 0, 0.5], ["P", "2m", 0.2536, 0, 0.7503], ["P", "2n", 0.2554, 0.5, 0.2529]], "relaxed_in": "r²SCAN", "before_relaxation": {"source": "a calculated one from the Alexandria database", "left_out_as_compressed": true, "compared_with": "the relaxed cell, which is over 3% larger"}}, "values": {"formation_energy_eV_per_atom": -1.67, "energy_above_hull_meV_per_atom": 0, "cohesive_energy_eV_per_atom": 5.41, "band_gap_eV": 0.09, "gap_is_direct": false, "least_direct_gap_eV": 0.13, "density_g_per_cm3": 8.32, "volume_Å3_per_atom": 24.55, "magnetic_order": "antiferromagnetic", "kind_of_order_is_decided_in_this_method": true, "net_moment_μB_per_formula_unit": 0.0, "formation_energy_with_spin_orbit_eV_per_atom": -1.667, "band_gap_with_spin_orbit_eV": 0.0, "dimensions_of_bonding": 3, "is_polar": false, "nearest_neighbours_Å": {"Pu–P": 2.88, "Th–P": 2.92, "Ce–P": 2.93}, "neighbours": {"Ce": "6 P at 2.93 Å [CeP₆ octahedron]", "Th": "6 P at 2.92 Å [ThP₆ octahedron]", "Pu1": "6 P (2 at 2.89 and 4 at 2.90 Å) [PuP₆ octahedron]", "Pu2": "6 P (4 at 2.88 and 2 at 2.89 Å) [PuP₆ octahedron]", "P1": "3 Pu (1 at 2.89 and 2 at 2.90 Å), 2 Th at 2.92 Å and 1 Ce at 2.93 Å", "P2": "3 Pu (2 at 2.88 and 1 at 2.89 Å), 1 Th at 2.92 Å and 2 Ce at 2.93 Å"}, "lowest_mixture_of_other_formulas": [{"formula": "Th3Pu5P8", "space_group": "R-3m", "share_of_atoms": 0.6, "formation_energy_eV_per_atom": -1.646, "structure_is_by_analogy": true}, {"formula": "CeP", "space_group": "Fm-3m", "share_of_atoms": 0.25, "formation_energy_eV_per_atom": -1.767, "structure_is_from": "the Materials Project"}, {"formula": "ThPu5P6", "space_group": "C2/m", "share_of_atoms": 0.15, "formation_energy_eV_per_atom": -1.574, "structure_is_from": "Alexandria"}], "energy_above_that_mixture_meV_per_atom": -4}, "notes_on_the_results": {"notes": ["Through its 6 P, Ce shares edges with 2 Ce, 4 Th and 6 Pu, and corners with 6 Pu. Through its 6 P, Th shares edges with 4 Ce, 2 Th and 6 Pu, and corners with 6 Pu. Through its 6 P, Pu1 shares edges with 4 Ce, 2 Th and 6 Pu, and corners with 6 Th. Through its 6 P, Pu2 shares edges with 2 Ce, 4 Th and 6 Pu, and corners with 6 Ce.", "The formation energy is relative to fcc Ce, fcc Th, distorted δ-Pu (not its usual form, antiferromagnetic in r²SCAN, unlike the real metal) and black P (measured enthalpies usually start from red P or else from white P, which lies higher).", "With spin–orbit coupling it has no gap, as the valence and conduction bands overlap by at least 0.07 eV."]}, "run_times": {"relaxation_and_ground_state": ["The learned potential PET-OMat, first guess at the structure, which DFT may not use (8 atoms): 9 s on 4 vCPUs (AMD EPYC).", "r²SCAN single point, 6 runs (8 atoms, spin-polarised): from 76 s (54 k-points) to 4.7 min (168 k-points, light settings) on 4 vCPUs (Intel Xeon), summing to 16 min.", "r²SCAN single point, 19 runs (spin-polarised): from 24 s (8 atoms, 200 k-points, light settings) to 12 min (16 atoms, 108 k-points, light settings) on 16 vCPUs, summing to 68 min.", "r²SCAN relaxation (8 atoms, 224 k-points, spin-polarised, 6 steps): 3.8 min on 16 vCPUs (Intel Xeon).", "r²SCAN single point with band energies, 3 runs (16 atoms, spin-polarised): from 57 s (64 k-points, bands at 15 k-points) to 7.8 min (216 k-points, bands at 156 k-points) on 16 vCPUs, summing to 12 min.", "r²SCAN+SOC single point with band energies (16 atoms, 64 k-points, bands at 15 k-points): 71 min on 16 vCPUs (Intel Xeon).", "Together these used 42 vCPU-hours."]}}